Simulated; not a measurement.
{"material": "amorphous Sn₅₅Mg₂₉In₁₆ oxide", "family": "amorphous oxide semiconductors", "design": {"base": "Sn", "second": "Mg", "second_percent": 29, "third": "In", "third_percent": 16, "fourth": null, "fourth_percent": 0}, "nominal_atomic_percent": {"In": 6.08, "Mg": 11.03, "O": 61.98, "Sn": 20.91}, "method": "One cell of this glass, which learned potentials quenched from the melt and DFT then relaxed. One cell's values scatter about the glass's. Springs kept the hot anions from pairing. So fast a quench leaves more disorder than a real glass has, and the composition may really crystallise or unmix. VASP then calculated the cells in r²SCAN+rVV10 at one k-point, without spin. A cell counts as relaxed if no force is over 0.15 eV/Å. A learned potential proposes how the ions follow a strain or a field, and directions in which it slides are pinned. That can leave one cell's modulus a fifth too high. The moduli are Voigt's averages, an upper bound. Neighbours are counted within 1.32 times the cation's usual distance to its three nearest anions, and their means are over the cations. The mean bond length averages each kind of bond's median. The formation energy is from the elements' crystals and molecules, whose runs had their own cutoff and k-meshes, with no correction. The electrons' responses are plain r²SCAN's. ε∞ is from our DFT code, by perturbation theory on a 3×3×3 mesh, with the cells as VASP had relaxed them. The ions' part of κ is VASP's, with Born charges from a finite field at one k-point. The spectrum is VASP's, of independent electrons on a 3×3×3 mesh, with the empty bands raised by HSE06's shift. Tauc's line is fitted where α is 30,000 to 200,000 per cm, and no gap is given where it ends well below the cells' lowest transitions. The index is at 633 nm, from our DFT code's ε∞, with that spectrum's dispersion.", "check_against_measurements": {"summary": "Against measurements on dense films and bulk glasses of oxides and oxynitrides, this method's mean error, and its root-mean-square error in a change, were: density 1% low and 5% (45 cases); Young's modulus 18% low and 21% (29 cases); index 1% high and 3% (34 cases); dielectric constant κ 3% low and 37% (76 cases); Tauc gap 13% low and 23% (31 cases, and 1 with no value). Over amorphous materials of all sorts, they were 1% high and 2% for 50 bond lengths, and 1% high and 13% for 53 coordination numbers. No formation energy or thermal conductivity was compared. Those cases had ε∞ from VASP's finite field at one k-point, so the index and κ with our DFT code's ε∞ haven't been compared with measurements.", "properties": {"density": {"bar": "met", "least_change_taken_as_resolved": "12%"}, "Young's modulus": {"bar": "missed, with an error in a change of 21% (23% among films), against a bar of 11% and 64% for predicting no change", "least_change_taken_as_resolved": "26%"}, "refractive index": {"bar": "missed, with an error in a change of 4.1% among films, against a bar of 3.5% and 19% for predicting no change", "least_change_taken_as_resolved": "7%"}, "dielectric constant κ": {"bar": "missed, with an error in a change of 37% (45% among films), against a bar of 15% and 90% for predicting no change", "least_change_taken_as_resolved": "57%"}, "mean bond length": {"bar": "missed, with an error in a change of 2.7% among films, against a bar of 2% and 22% for predicting no change", "least_change_taken_as_resolved": "4%"}, "mean coordination number": {"bar": "missed, with an error in a change of 13% (15% among films), against a bar of 10% and 69% for predicting no change", "least_change_taken_as_resolved": "17%"}}}, "atoms_in_the_cell": {"In": 6, "Mg": 11, "O": 62, "Sn": 21}, "density_g_per_cm3": 5.928, "youngs_modulus_gpa": 128.41, "mean_coordination": 5.658, "mean_bond_length_angstrom": 2.074, "formation_energy_ev_per_atom": -2.027, "static_dielectric_constant": 14.203, "refractive_index": 2.058, "bulk_modulus_gpa": 114.925, "shear_modulus_gpa": 48.871, "electronic_dielectric_constant": 4.038, "hse06_gap_between_levels_at_gamma_ev": 2.476, "failures": [], "structure_from_the_learned_potential": {"cubic_cell_side_angstrom": 10.802, "positions_angstrom": {"In": [[0.811, 7.944, 1.372], [6.068, 9.572, 3.549], [4.305, 7.338, 1.391], [0.551, 0.014, 4.787], [9.962, 5.599, 2.736], [8.337, 8.522, 6.011]], "Mg": [[2.456, 5.304, 3.673], [8.957, 2.698, 10.687], [2.923, 1.877, 5.826], [5.41, 10.439, 6.742], [2.845, 4.822, 6.523], [6.989, 4.755, 0.592], [9.14, 10.785, 1.821], [2.843, 8.328, 4.677], [6.906, 7.478, 8.839], [7.993, 5.676, 5.509], [0.98, 3.4, 8.768]], "O": [[6.871, 10.008, 5.378], [4.516, 2.777, 8.246], [10.243, 0.844, 3.142], [1.943, 9.743, 3.606], [7.651, 9.508, 2.201], [2.737, 6.285, 0.541], [1.091, 5.086, 5.139], [3.28, 8.162, 8.895], [9.473, 7.03, 5.102], [5.704, 8.104, 10.781], [3.928, 10.729, 8.228], [4.287, 8.718, 3.036], [6.253, 3.621, 2.314], [2.694, 8.747, 0.994], [4.177, 8.797, 6.237], [6.075, 4.954, 5.295], [10.628, 2.134, 0.708], [9.689, 6.802, 7.944], [10.483, 9.677, 0.669], [7.216, 0.933, 7.38], [1.625, 3.148, 6.951], [3.843, 3.608, 5.381], [0.861, 9.782, 8.942], [2.002, 0.149, 6.289], [1.535, 5.835, 7.676], [9.505, 7.233, 1.555], [6.228, 9.285, 8.312], [9.02, 9.484, 7.823], [5.076, 0.435, 2.383], [4.857, 1.213, 5.767], [6.866, 3.016, 10.356], [9.426, 10.048, 5.111], [8.271, 8.448, 10.014], [2.021, 3.849, 2.212], [6.982, 3.868, 7.451], [0.565, 7.187, 10.147], [1.021, 6.557, 2.889], [8.817, 4.22, 1.31], [1.494, 2.07, 4.392], [4.544, 5.69, 7.753], [10.179, 3.535, 3.561], [6.593, 6.439, 1.649], [3.707, 10.777, 10.774], [7.419, 2.335, 4.73], [3.401, 6.432, 5.137], [2.389, 4.344, 9.766], [10.042, 1.662, 6.113], [9.895, 3.693, 9.215], [8.065, 5.095, 3.67], [6.255, 0.236, 10.306], [4.16, 5.512, 2.546], [7.061, 7.004, 6.89], [1.267, 8.266, 6.197], [9.219, 0.731, 9.955], [7.876, 1.529, 1.745], [5.034, 5.051, 10.676], [9.561, 4.674, 6.381], [6.22, 7.33, 4.343], [7.347, 5.629, 9.469], [4.164, 2.489, 0.421], [1.838, 0.836, 1.433], [1.624, 1.626, 9.358]], "Sn": [[8.749, 4.859, 8.223], [7.744, 7.934, 1.065], [10.153, 8.428, 9.178], [0.492, 0.467, 10.523], [0.779, 2.241, 2.472], [8.312, 0.803, 5.717], [2.389, 9.444, 7.476], [8.194, 3.136, 2.954], [5.995, 1.716, 0.989], [3.196, 10.341, 2.094], [0.207, 3.285, 5.544], [3.575, 1.553, 9.487], [5.668, 3.001, 5.894], [5.11, 6.879, 6.103], [6.019, 5.477, 3.351], [0.216, 6.527, 6.287], [4.764, 9.507, 9.711], [3.342, 4.34, 0.791], [2.3, 6.395, 9.402], [7.755, 10.65, 8.964], [5.644, 4.289, 8.935]]}}, "structure_relaxed_by_dft": {"cubic_cell_side_angstrom": 10.755, "positions_angstrom": {"In": [[0.973, 7.846, 1.392], [6.027, 9.481, 3.493], [4.351, 7.287, 1.315], [0.525, 10.732, 4.708], [10.232, 5.78, 3.368], [8.267, 8.487, 6.048]], "Mg": [[2.667, 5.081, 3.832], [8.889, 2.684, 10.609], [2.898, 1.869, 5.744], [5.374, 10.426, 6.671], [2.953, 4.75, 6.636], [6.91, 4.735, 0.562], [9.072, 0.027, 1.712], [2.568, 8.028, 4.406], [6.815, 7.466, 8.927], [7.907, 5.602, 5.545], [0.966, 3.438, 8.718]], "O": [[6.824, 9.983, 5.312], [4.419, 2.841, 8.121], [10.123, 0.858, 3.124], [1.88, 9.675, 3.491], [7.691, 9.41, 2.213], [2.67, 6.267, 0.598], [0.935, 5.095, 5.026], [3.226, 8.121, 8.769], [9.451, 6.969, 5.118], [5.568, 7.988, 10.545], [3.891, 10.719, 8.132], [4.244, 8.634, 2.967], [6.195, 3.645, 2.302], [2.756, 8.746, 0.845], [4.158, 8.794, 6.178], [6.014, 4.959, 5.262], [10.546, 2.09, 0.692], [9.648, 6.775, 7.966], [10.448, 9.551, 0.592], [7.177, 0.971, 7.276], [1.639, 3.152, 6.895], [3.771, 3.629, 5.234], [0.876, 9.758, 8.86], [1.964, 0.161, 6.2], [1.531, 5.721, 7.683], [9.755, 7.097, 1.852], [6.206, 9.284, 8.25], [8.935, 9.417, 7.884], [5.044, 0.416, 2.361], [4.818, 1.242, 5.677], [6.753, 2.985, 10.241], [9.388, 9.952, 5.124], [8.288, 8.197, 10.106], [2.01, 3.847, 2.258], [6.937, 3.877, 7.379], [0.585, 7.13, 10.114], [1.393, 6.782, 3.151], [8.686, 4.165, 1.171], [1.459, 2.052, 4.351], [4.507, 5.684, 7.756], [10.145, 3.566, 3.522], [6.606, 6.47, 1.613], [3.67, 0.049, 10.679], [7.391, 2.383, 4.652], [3.363, 6.35, 5.241], [2.394, 4.322, 9.741], [9.965, 1.637, 6.092], [9.832, 3.628, 9.135], [8.079, 5.138, 3.663], [6.201, 0.232, 10.263], [4.182, 5.506, 2.555], [7.017, 6.976, 6.909], [1.228, 8.2, 6.137], [9.135, 0.688, 9.97], [7.783, 1.523, 1.744], [4.975, 5.066, 10.64], [9.515, 4.647, 6.387], [6.211, 7.334, 4.341], [7.272, 5.583, 9.434], [4.118, 2.503, 0.4], [1.806, 0.832, 1.418], [1.575, 1.66, 9.287]], "Sn": [[8.688, 4.852, 8.22], [8.039, 7.76, 1.247], [10.119, 8.431, 9.24], [0.509, 0.448, 10.447], [0.742, 2.246, 2.445], [8.254, 0.804, 5.584], [2.387, 9.394, 7.342], [8.188, 3.212, 2.853], [5.931, 1.707, 0.969], [3.186, 10.287, 2.04], [0.18, 3.24, 5.53], [3.523, 1.593, 9.386], [5.638, 3.015, 5.8], [5.062, 6.922, 6.102], [6.043, 5.494, 3.326], [0.213, 6.481, 6.386], [4.68, 9.476, 9.629], [3.318, 4.333, 0.832], [2.331, 6.375, 9.377], [7.667, 10.68, 8.888], [5.605, 4.279, 8.89]]}}, "run_times": ["r²SCAN response to a field in our DFT code, 4 runs (100 atoms): 30 to 34 s each on one H100."]}